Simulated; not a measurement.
{"formula": "Pd5Cu2Au5", "space_group": "C2/m", "property": "plasma frequency and Fermi velocity", "method": {"name": "r²SCAN", "program": "The DFT code and BoltzTraP2 26.3.1", "known_error": "In our tests on 28 metals, its plasma frequencies missed the measured ones by 13% in the median and were mostly too high, most of all in the magnets Fe and FeSn, at 1.7 and 2.6 times the measured."}, "notes": ["BoltzTraP2 interpolated the bands from 2378 irreducible k-points. The sums over the Fermi surface are at 300 K, without spin–orbit coupling. The plasma frequency is Drude's, unscreened. All electrons are taken to have one mean free path λ, which isn't calculated. Correlations that make electrons heavier are left out."], "structure": {"cell": {"a": 11.872, "b": 3.936, "c": 8.882, "beta": 116.54}, "sites": [["Pd", "2a", 0, 0, 0], ["Pd", "4i", 0.165, 0, 0.501], ["Pd", "4i", 0.2541, 0, 0.2516], ["Cu", "4i", 0.0831, 0, 0.7469], ["Au", "2d", 0, 0.5, 0.5], ["Au", "4i", 0.3334, 0, 0.0014], ["Au", "4i", 0.4169, 0, 0.7474]], "relaxed_in": "r²SCAN", "starting_structure": "a calculated one from the Alexandria database"}, "values": {"plasma_frequency_eV": 5.54, "rms_fermi_velocity_1e5_m_per_s": 7.1, "resistivity_times_mean_free_path_1e-16_ohm_m2": 12.3, "lowest_plasma_frequency_eV": 5.13, "highest_plasma_frequency_eV": 5.9, "resistivity_times_mean_free_path_along_best_axis_1e-16_ohm_m2": 10.8, "resistivity_times_mean_free_path_along_worst_axis_1e-16_ohm_m2": 13.8}, "ground_state": {"method": "r²SCAN", "program": "dft", "energy_above_hull_meV_per_atom": 25, "magnetic_order": "none"}, "notes_on_the_results": {"notes": ["The plasma frequency is 5.90 eV along a, 5.56 along b and 5.13 normal to the ab plane, with a root mean square of 5.54. On their own k-mesh, these sums have 0.36 states per eV and atom at the Fermi level.", "The resistivity times λ is 10.8 × 10⁻¹⁶ Ω m² at 2° from a, 12.6 along b and 13.8 at 2° from the normal to the ab plane, with a harmonic mean of 12.3.", "The remaining notes are on the crystal's structure and ground state.", "Another structure of this formula, one from Alexandria in space group C2/m too but with its atoms arranged differently, lies 8 meV per atom below the crystal."]}, "run_times": {"this_property": ["r²SCAN single point with band energies, 10 runs (12 atoms, 240 k-points): from 21 s (bands at 793 k-points) to 57 s (bands at 320 k-points) on 16 vCPUs, summing to 6.5 min.", "BoltzTraP2, band interpolation and Boltzmann transport, 4 runs (12 atoms, 7 bands): from 9 s (124 irreducible k-points) to 36 s (2,378 irreducible k-points) on 4 vCPUs (AMD EPYC), summing to 67 s.", "Together these used 1.8 vCPU-hours."]}}